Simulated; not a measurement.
{"material": "amorphous SiO₂/largely crystalline HfO₂ with an oxide layer of 75% Y and 25% Mg", "family": "dipole layers between amorphous silica and largely crystalline hafnia", "design": {"dopant": "Mg", "codopant": "Y", "share": 75}, "added_cations_1e14_per_cm2": {"Mg": 1.81, "Y": 5.44}, "method": "Learned potentials made this structure. NEP89 quenched the two films, and PET-MAD relaxed them, and then, with every mass set to 25 u, melted the middle of the stack at 5000 K, held it at 3200 K for 4.5 ps, cooled it to 1400 K in 9 ps and then to 100 K, and relaxed it. r²SCAN at 500 eV (PAW, Γ point, dipole correction) then relaxed it for up to 12 steps, towards 0.12 eV/Å. Atoms tagged 0 stayed where the potentials put them, and those tagged 2 moved as one body. The undoped stacks' and crystalline oxides' values were calculated beforehand in the DFT code, with the same PAW files. A threshold shift is the vacuum step of a blank, which is the same stack with a layer of HfO₂, less this stack's.", "check_against_measurements": "This method missed its check: for six elements, differences between mean shifts were 0.32 V off, where 0.25 was allowed and predicting no change gives 0.44. That supports a large change's direction, and not its size. The other quantities are unchecked. Measured with Y alone, in other stacks: −0.14 V for 0.1 nm of its oxide, and −0.22 V for 0.7 nm (Zheng et al., IEEE Transactions on Electron Devices, 2022).", "limits": "There is no silicon channel, gate metal or fixed charge, and the layer was put at the interface by hand. The potentials have no explicit long-range electrostatics. PET-MAD's energies favour large dipoles more than r²SCAN's do, so it probably exaggerates differences between layers. The slab's free faces can set its gap. The melt's height is fixed by an assumed volume for each oxide, which the added thickness mostly repeats.", "note": "This is one small glass. Its step scatters from glass to glass by 0.6 to 1.2 V, depending on the layer, so only the mean of many is a prediction. A state's shares are as the DFT code divides it among the atoms, and another division would give other shares.", "zero_of_the_shifts": "The blank only adds HfO₂ to HfO₂, which should shift nothing, yet its vacuum step lies 0.26 ± 0.05 V from that of the stack with no layer, for an unknown cause. So the zero of these shifts is unsure by about that much, and those from the blank were mostly more negative than the measured ones.", "threshold_shift_of_all_cells_V": {"mean": -0.417, "standard_error": 0.074, "cells": 127, "mean_from_the_stack_with_no_layer": -0.151}, "r2SCAN": {"vacuum_step_hafnia_less_silica_eV": -1.078, "slab_gap_eV": 4.244, "highest_filled_state_shares": {"Si": 0.0, "O": 0.93, "Hf": 0.05, "Y": 0.01, "Mg": 0.0}, "lowest_empty_state_shares": {"Si": 0.0, "O": 0.39, "Hf": 0.61, "Y": 0.0, "Mg": 0.0}, "threshold_shift_V": -0.834, "largest_force_left_eV_per_angstrom": 0.083, "dopants": {"Mg": {"effective_coordination_number": 5.2, "oxygen_bond_angstrom": 2.092, "share_of_its_oxygens_on_Si": 0.73, "share_of_its_oxygens_on_Hf": 0.36}, "Y": {"effective_coordination_number": 5.3, "oxygen_bond_angstrom": 2.277, "share_of_its_oxygens_on_Si": 0.56, "share_of_its_oxygens_on_Hf": 0.48}}, "Si_O_Si_bridges": 41, "oxygens_on_one_Si": 14, "O_O_bonds": 0}, "structure_from_the_learned_potentials": {"cell_angstrom": [10.5, 10.5, 29.0], "elements": "Si Si O O O O Si Si O Si Si Si O O Si O O O O O Si Si Si O Si Si O O Si Si O Si O O O O O Si Si O O O O O O O O O O O Si O Si O O O Si O O O Si O O O O O O O O Si Si O O O O O O O O Hf Hf O Hf Hf O O Hf O O Hf Hf O O O Hf O O O O O O O Hf O O Hf Hf Hf Hf O O Hf Hf O O O Hf Hf O O O O O O Hf O O Hf Hf O O O O Hf O O Hf O O O Hf O Hf O O Y O O O Y Y O O O O Y Y Y O O Mg O Mg", "tags": "0101000101110111110101010110000011101111000110111011010110100001100110101222221122222221122112121212111111122221122122211121221212122111112211111111111111111111111", "positions_angstrom": [[0.085, 1.847, 6.336], [1.004, 8.092, 9.299], [5.733, 1.923, 8.998], [0.759, 2.471, 11.924], [9.48, 2.924, 5.705], [9.494, 8.159, 6.276], [8.336, 3.964, 6.331], [1.926, 9.052, 12.002], [6.788, 7.422, 6.046], [0.57, 4.101, 15.946], [6.848, 1.637, 10.206], [5.222, 1.688, 15.152], [6.843, 3.628, 5.757], [3.837, 5.923, 10.994], [4.449, 7.406, 11.242], [3.231, 4.01, 12.663], [5.82, 7.374, 12.092], [0.871, 8.174, 12.876], [8.656, 5.58, 6.227], [8.373, 9.604, 13.154], [0.212, 9.227, 6.627], [0.206, 3.874, 11.328], [4.4, 2.756, 8.603], [6.386, 4.906, 12.628], [8.275, 7.118, 6.708], [8.694, 7.345, 9.854], [1.44, 9.046, 10.494], [4.267, 8.167, 5.264], [3.259, 9.254, 6.015], [3.869, 7.798, 8.383], [1.657, 8.867, 5.903], [5.261, 3.991, 6.018], [10.001, 4.746, 12.464], [7.934, 6.328, 10.881], [3.405, 8.372, 12.078], [4.216, 2.88, 5.393], [1.831, 0.118, 12.426], [0.414, 0.984, 12.393], [7.088, 6.352, 12.302], [3.7, 3.418, 9.936], [1.594, 2.156, 5.787], [10.28, 0.24, 6.14], [2.362, 7.375, 8.811], [4.711, 8.011, 9.753], [2.8, 7.7, 17.941], [8.092, 7.309, 8.328], [8.29, 1.687, 9.465], [5.426, 2.85, 13.915], [6.586, 2.709, 11.399], [3.715, 9.208, 7.585], [6.666, 3.321, 12.908], [8.568, 8.797, 10.519], [5.203, 6.975, 5.944], [7.924, 6.688, 13.64], [8.313, 3.641, 7.912], [0.42, 4.48, 17.561], [8.368, 9.996, 11.598], [0.012, 2.103, 7.937], [10.319, 7.047, 9.709], [4.516, 6.73, 7.383], [3.172, 1.799, 6.064], [5.078, 5.465, 5.318], [3.427, 1.845, 7.675], [1.563, 4.754, 10.927], [9.897, 3.672, 9.972], [3.462, 0.288, 5.507], [4.916, 3.97, 7.63], [0.014, 0.83, 13.969], [6.998, 0.237, 11.039], [9.313, 2.744, 8.806], [3.192, 4.421, 11.126], [0.502, 9.185, 8.245], [5.185, 7.524, 19.066], [4.373, 4.276, 21.923], [1.897, 2.521, 23.68], [4.706, 6.026, 23.734], [9.956, 2.519, 23.735], [1.897, 6.024, 23.681], [4.856, 2.743, 16.4], [9.25, 6.117, 17.993], [3.263, 9.523, 22.208], [7.146, 9.525, 23.679], [5.851, 7.772, 23.309], [0.599, 4.268, 23.31], [4.373, 0.774, 21.924], [1.846, 7.774, 21.722], [0.598, 7.77, 23.309], [1.923, 3.263, 15.585], [3.873, 0.894, 14.826], [0.602, 0.769, 23.31], [8.514, 9.522, 22.207], [9.682, 3.21, 15.846], [5.507, 4.673, 18.753], [9.626, 0.77, 21.922], [4.428, 2.796, 18.428], [7.096, 7.77, 21.722], [3.959, 0.879, 18.493], [1.897, 9.521, 23.68], [10.462, 1.026, 16.833], [7.147, 6.025, 23.682], [8.1, 1.263, 17.758], [3.062, 9.419, 20.055], [7.171, 4.122, 19.664], [8.386, 4.208, 18.115], [6.052, 9.84, 19.03], [1.445, 7.691, 19.554], [1.584, 4.274, 19.566], [3.262, 6.025, 22.208], [5.848, 0.772, 23.31], [4.705, 9.522, 23.734], [7.144, 2.521, 23.679], [4.267, 9.343, 18.213], [0.206, 9.482, 17.185], [9.956, 6.02, 23.732], [1.846, 4.272, 21.724], [3.01, 6.315, 14.131], [8.512, 2.519, 22.208], [8.513, 6.02, 22.207], [4.703, 2.526, 23.736], [0.693, 2.361, 19.244], [3.05, 2.608, 20.087], [9.08, 9.35, 15.813], [9.623, 4.268, 21.924], [8.524, 2.515, 20.067], [3.263, 2.525, 22.207], [7.096, 0.772, 21.723], [0.59, 9.622, 19.314], [5.848, 4.274, 23.311], [9.618, 2.558, 17.983], [7.093, 4.274, 21.724], [8.007, 6.08, 19.945], [1.846, 0.775, 21.723], [9.624, 7.771, 21.92], [7.035, 8.026, 19.608], [7.904, 7.714, 17.882], [2.896, 6.02, 20.043], [7.336, 0.784, 19.538], [2.986, 4.251, 18.121], [4.374, 7.774, 21.921], [9.956, 9.52, 23.734], [2.041, 0.665, 19.455], [0.424, 5.331, 14.92], [4.096, 6.028, 18.269], [8.313, 9.558, 20.13], [2.146, 10.347, 17.475], [1.875, 0.961, 15.449], [4.316, 5.955, 16.321], [0.341, 5.915, 19.704], [0.183, 7.557, 17.82], [7.48, 7.882, 15.674], [3.804, 4.379, 14.784], [6.01, 2.364, 19.596], [9.746, 0.416, 11.441], [8.007, 3.089, 13.761], [4.93, 8.786, 16.417], [8.609, 1.228, 15.211], [3.151, 7.813, 15.614], [1.275, 6.004, 13.004], [6.539, 0.831, 15.298], [1.255, 9.164, 15.44], [10.134, 9.192, 14.105], [8.598, 6.067, 16.105], [8.914, 4.926, 14.378]]}, "structure_after_r2SCAN": {"cell_angstrom": [10.5, 10.5, 29.0], "elements": "Si Si O O O O Si Si O Si Si Si O O Si O O O O O Si Si Si O Si Si O O Si Si O Si O O O O O Si Si O O O O O O O O O O O Si O Si O O O Si O O O Si O O O O O O O O Si Si O O O O O O O O Hf Hf O Hf Hf O O Hf O O Hf Hf O O O Hf O O O O O O O Hf O O Hf Hf Hf Hf O O Hf Hf O O O Hf Hf O O O O O O Hf O O Hf Hf O O O O Hf O O Hf O O O Hf O Hf O O Y O O O Y Y O O O O Y Y Y O O Mg O Mg", "tags": "0101000101110111110101010110000011101111000110111011010110100001100110101222221122222221122112121212111111122221122122211121221212122111112211111111111111111111111", "positions_angstrom": [[0.085, 1.847, 6.336], [1.028, 8.12, 9.3], [5.733, 1.923, 8.998], [0.865, 2.492, 11.73], [9.48, 2.924, 5.705], [9.494, 8.159, 6.276], [8.336, 3.964, 6.331], [2.049, 9.114, 11.919], [6.788, 7.422, 6.046], [0.941, 4.141, 15.694], [6.911, 1.648, 10.146], [5.438, 1.6, 14.873], [6.843, 3.628, 5.757], [3.847, 5.995, 10.939], [4.524, 7.451, 11.2], [3.236, 4.108, 12.576], [5.888, 7.389, 12.042], [0.996, 8.196, 12.732], [8.656, 5.58, 6.227], [8.51, 9.567, 13.106], [0.212, 9.227, 6.627], [0.28, 3.925, 11.239], [4.4, 2.756, 8.603], [6.392, 4.926, 12.611], [8.275, 7.118, 6.708], [8.709, 7.356, 9.84], [1.573, 9.121, 10.412], [4.267, 8.167, 5.264], [3.259, 9.254, 6.015], [3.869, 7.798, 8.383], [1.657, 8.867, 5.903], [5.261, 3.991, 6.018], [10.168, 4.79, 12.423], [7.968, 6.297, 10.83], [3.536, 8.46, 12.051], [4.216, 2.88, 5.393], [1.959, 0.187, 12.316], [0.516, 1.024, 12.24], [7.143, 6.351, 12.251], [3.734, 3.426, 9.921], [1.594, 2.156, 5.787], [10.28, 0.24, 6.14], [2.362, 7.375, 8.811], [4.758, 8.05, 9.713], [3.301, 7.776, 17.565], [8.092, 7.309, 8.328], [8.325, 1.606, 9.359], [5.548, 2.723, 13.604], [6.829, 2.844, 11.23], [3.715, 9.208, 7.585], [6.824, 3.345, 12.771], [8.524, 8.818, 10.463], [5.203, 6.975, 5.944], [8.018, 6.7, 13.537], [8.313, 3.641, 7.912], [0.877, 4.489, 17.318], [8.431, 10.004, 11.567], [0.012, 2.103, 7.937], [10.342, 7.096, 9.745], [4.516, 6.73, 7.383], [3.172, 1.799, 6.064], [5.078, 5.465, 5.318], [3.427, 1.845, 7.675], [1.611, 4.795, 10.76], [9.854, 3.7, 9.963], [3.462, 0.288, 5.507], [4.916, 3.97, 7.63], [0.16, 0.897, 13.815], [7.062, 0.311, 11.086], [9.313, 2.744, 8.806], [3.218, 4.478, 11.034], [0.502, 9.185, 8.245], [5.679, 7.6, 18.737], [4.908, 4.365, 21.586], [2.431, 2.61, 23.343], [5.24, 6.115, 23.397], [10.49, 2.608, 23.398], [2.432, 6.112, 23.344], [5.091, 2.718, 16.064], [9.68, 6.227, 17.692], [3.797, 9.612, 21.87], [7.68, 9.614, 23.342], [6.385, 7.861, 22.972], [1.134, 4.357, 22.973], [4.908, 0.863, 21.586], [2.38, 7.863, 21.385], [1.133, 7.858, 22.972], [2.278, 3.322, 15.276], [4.167, 0.67, 14.584], [1.136, 0.858, 22.973], [9.048, 9.611, 21.87], [10.059, 3.253, 15.612], [6.009, 4.739, 18.355], [10.16, 0.859, 21.585], [4.888, 2.887, 18.119], [7.63, 7.858, 21.385], [4.431, 0.96, 18.203], [2.431, 9.61, 23.343], [10.908, 1.087, 16.655], [7.682, 6.114, 23.345], [8.504, 1.395, 17.451], [3.574, 9.48, 19.722], [7.637, 4.213, 19.33], [8.873, 4.291, 17.829], [6.501, 9.93, 18.766], [1.972, 7.742, 19.231], [2.103, 4.376, 19.23], [3.797, 6.114, 21.87], [6.383, 0.861, 22.973], [5.239, 9.611, 23.397], [7.678, 2.61, 23.342], [4.742, 9.433, 17.9], [0.62, 9.529, 16.929], [10.491, 6.109, 23.395], [2.38, 4.361, 21.387], [3.26, 6.415, 14.0], [9.047, 2.608, 21.871], [9.048, 6.109, 21.87], [5.237, 2.615, 23.398], [1.215, 2.436, 18.985], [3.577, 2.74, 19.751], [9.415, 9.47, 15.679], [10.158, 4.357, 21.586], [9.023, 2.586, 19.737], [3.798, 2.614, 21.87], [7.63, 0.86, 21.386], [1.098, 9.668, 19.033], [6.382, 4.362, 22.974], [10.102, 2.631, 17.774], [7.628, 4.363, 21.387], [8.49, 6.17, 19.621], [2.38, 0.864, 21.385], [10.159, 7.86, 21.583], [7.506, 8.131, 19.308], [8.401, 7.855, 17.619], [3.435, 6.108, 19.692], [7.781, 0.867, 19.228], [3.476, 4.377, 17.734], [4.909, 7.863, 21.584], [10.49, 9.609, 23.397], [2.522, 0.732, 19.123], [0.716, 5.433, 14.782], [4.62, 6.127, 17.871], [8.81, 9.667, 19.794], [2.619, 10.387, 17.166], [2.168, 1.032, 15.138], [4.923, 6.109, 15.934], [0.868, 5.999, 19.434], [0.682, 7.595, 17.511], [7.722, 8.013, 15.464], [4.183, 4.493, 14.571], [6.485, 2.458, 19.28], [9.83, 0.394, 11.35], [8.139, 3.172, 13.667], [5.499, 8.833, 16.135], [8.854, 1.288, 15.135], [3.623, 8.045, 15.256], [1.519, 6.041, 12.894], [6.802, 0.838, 15.085], [1.595, 9.263, 15.152], [10.351, 9.258, 13.959], [8.905, 6.154, 15.888], [9.148, 4.953, 14.261]]}, "run_times": ["melt and quench of 2 cells with the learned potential PET-MAD, 64 runs (163 atoms): 2,088 to 6,359 s each on 4 vCPUs (AMD EPYC, Intel Xeon).", "r²SCAN relaxation, 127 runs (163 atoms): 118 to 863 s each on 16 vCPUs (AMD EPYC, Intel Xeon).", "HSE06 single point, 4 runs (163 atoms): 732 to 803 s each on 16 vCPUs (AMD EPYC, Intel Xeon)."]}